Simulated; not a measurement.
{"material": "amorphous SiO₂/largely crystalline HfO₂ with an oxide layer of 50% Hg and 50% Sc", "family": "dipole layers between amorphous silica and largely crystalline hafnia", "design": {"dopant": "Sc", "codopant": "Hg", "share": 50}, "added_cations_1e14_per_cm2": {"Hg": 3.63, "Sc": 3.63}, "method": "Learned potentials made this structure. NEP89 quenched the two films, and PET-MAD relaxed them, and then, with every mass set to 25 u, melted the middle of the stack at 5000 K, held it at 3200 K for 4.5 ps, cooled it to 1400 K in 9 ps and then to 100 K, and relaxed it. r²SCAN at 500 eV (PAW, Γ point, dipole correction) then relaxed it for up to 12 steps, towards 0.12 eV/Å. Atoms tagged 0 stayed where the potentials put them, and those tagged 2 moved as one body. The undoped stacks' and crystalline oxides' values were calculated beforehand in the DFT code, with the same PAW files. A threshold shift is the vacuum step of a blank, which is the same stack with a layer of HfO₂, less this stack's.", "check_against_measurements": "This method missed its check: for six elements, differences between mean shifts were 0.32 V off, where 0.25 was allowed and predicting no change gives 0.44. That supports a large change's direction, and not its size. The other quantities are unchecked. No measured shift was compared for Hg. Measured with Sc alone, in other stacks: −0.05 V for a whole film of its oxide, with fixed charge taken out (Adachi et al., ECS Transactions 11(4), 157, 2007).", "limits": "There is no silicon channel, gate metal or fixed charge, and the layer was put at the interface by hand. The potentials have no explicit long-range electrostatics. PET-MAD's energies favour large dipoles more than r²SCAN's do, so it probably exaggerates differences between layers. The slab's free faces can set its gap. The melt's height is fixed by an assumed volume for each oxide, which the added thickness mostly repeats.", "note": "This is one small glass. Its step scatters from glass to glass by 0.6 to 1.2 V, depending on the layer, so only the mean of many is a prediction. A state's shares are as the DFT code divides it among the atoms, and another division would give other shares.", "zero_of_the_shifts": "The blank only adds HfO₂ to HfO₂, which should shift nothing, yet its vacuum step lies 0.26 ± 0.05 V from that of the stack with no layer, for an unknown cause. So the zero of these shifts is unsure by about that much, and those from the blank were mostly more negative than the measured ones.", "r2SCAN": {"vacuum_step_hafnia_less_silica_eV": -0.501, "slab_gap_eV": 1.916, "highest_filled_state_shares": {"Si": 0.0, "O": 0.95, "Hf": 0.05, "Hg": 0.0, "Sc": 0.0}, "lowest_empty_state_shares": {"Si": 0.02, "O": 0.46, "Hf": 0.05, "Hg": 0.45, "Sc": 0.02}, "threshold_shift_V": -0.351, "largest_force_left_eV_per_angstrom": 0.895, "dopants": {"Hg": {"effective_coordination_number": 2.07, "oxygen_bond_angstrom": 2.046, "share_of_its_oxygens_on_Si": 0.75, "share_of_its_oxygens_on_Hf": 0.25}, "Sc": {"effective_coordination_number": 4.96, "oxygen_bond_angstrom": 2.078, "share_of_its_oxygens_on_Si": 0.15, "share_of_its_oxygens_on_Hf": 0.9}}, "Si_O_Si_bridges": 42, "oxygens_on_one_Si": 12, "O_O_bonds": 0}, "structure_from_the_learned_potentials": {"cell_angstrom": [10.5, 10.5, 29.0], "elements": "Si O Si O O O O O O Si O O O O Si Si O Si O Si O O O O Si O Si Si O O Si O O Si Si Si O O O Si O Si O O O Si Si Si Si O O O O O O O O O O O Si Si O O Si O O Si O O O O O O O Hf Hf O O Hf O O O Hf O O Hf O Hf O O Hf O Hf O O Hf Hf O O Hf O O Hf O O O O Hf Hf Hf O O O O O Hf O Hf O O O O O O O O Hf Hf O O O Hf Hf Hf O O O O O O Hf Hf O Hg O O O O Hg Hg O Sc Sc Sc Hg O Sc O O O O", "tags": "000101000011010100011110011110011111011001010010000110010001110111100011112121111121212121212111112212112121222211122122222112111221221212221222111111111111111111", "positions_angstrom": [[9.522, 5.212, 6.495], [1.116, 10.161, 7.705], [8.882, 2.516, 6.488], [2.237, 9.02, 11.562], [2.77, 6.05, 5.662], [8.339, 3.121, 12.74], [8.828, 3.955, 5.711], [6.67, 3.954, 9.061], [2.35, 8.626, 5.78], [1.227, 9.735, 6.116], [0.466, 7.071, 12.753], [10.18, 8.591, 14.534], [7.623, 1.512, 6.221], [4.318, 8.401, 10.012], [9.323, 7.994, 6.435], [3.351, 4.462, 9.244], [2.025, 3.406, 5.4], [4.542, 7.228, 8.946], [2.175, 1.933, 7.451], [3.411, 9.628, 10.598], [8.842, 1.456, 10.57], [0.983, 1.806, 9.748], [2.673, 2.326, 11.921], [5.944, 7.46, 8.127], [6.15, 8.318, 6.747], [2.878, 6.558, 11.958], [10.455, 6.995, 14.337], [9.865, 7.878, 9.587], [2.845, 0.111, 9.439], [8.635, 5.38, 7.862], [1.447, 2.0, 5.993], [7.043, 10.128, 10.681], [4.49, 10.477, 11.446], [5.978, 0.561, 11.532], [9.135, 2.88, 11.338], [1.537, 2.845, 10.912], [1.71, 0.561, 5.273], [4.221, 3.132, 9.476], [3.889, 6.809, 14.428], [3.375, 7.465, 6.231], [9.518, 6.581, 5.652], [6.581, 0.461, 14.646], [7.717, 8.217, 6.327], [4.3, 5.756, 9.576], [3.365, 7.484, 7.856], [2.111, 4.739, 6.376], [1.58, 7.493, 11.662], [8.258, 4.146, 8.838], [6.875, 0.624, 7.387], [3.033, 4.495, 7.672], [9.944, 7.774, 7.941], [5.621, 1.471, 15.454], [0.181, 3.054, 11.795], [5.924, 9.937, 6.839], [8.842, 2.826, 8.086], [9.602, 9.449, 10.045], [4.935, 7.755, 5.776], [0.576, 4.932, 6.875], [10.242, 9.147, 5.746], [0.796, 7.378, 10.21], [8.419, 0.033, 9.873], [5.742, 2.688, 9.453], [5.98, 1.523, 8.379], [8.638, 6.995, 10.136], [4.225, 6.367, 12.902], [8.869, 4.118, 10.321], [6.37, 0.746, 13.049], [1.67, 0.915, 8.603], [10.326, 1.927, 6.116], [8.086, 10.448, 8.232], [2.02, 4.219, 10.137], [4.561, 4.755, 12.808], [6.291, 9.434, 14.987], [9.918, 9.191, 19.103], [1.48, 4.716, 23.723], [1.167, 5.045, 16.793], [8.486, 6.161, 22.193], [1.186, 3.414, 18.373], [6.863, 9.162, 19.144], [10.272, 7.189, 19.429], [7.397, 3.72, 15.39], [1.435, 1.119, 20.104], [6.729, 2.326, 21.717], [10.273, 2.566, 19.575], [1.474, 2.273, 23.66], [10.088, 1.231, 18.063], [3.229, 3.569, 23.299], [0.122, 1.532, 14.991], [6.73, 3.576, 23.303], [2.898, 5.904, 17.519], [4.984, 9.967, 23.719], [3.487, 2.058, 19.456], [10.227, 7.568, 21.702], [1.223, 10.146, 18.584], [8.466, 1.221, 20.133], [7.865, 7.028, 17.723], [8.238, 10.423, 18.571], [9.811, 10.204, 15.488], [6.734, 10.296, 21.906], [8.486, 9.973, 23.717], [6.983, 2.835, 19.521], [3.234, 5.04, 21.907], [5.185, 7.487, 17.667], [6.687, 7.232, 19.385], [10.23, 10.295, 21.896], [4.932, 3.159, 18.649], [3.228, 2.318, 21.712], [1.408, 6.165, 20.086], [4.984, 0.91, 22.197], [10.233, 8.822, 23.285], [1.481, 0.907, 22.185], [10.222, 2.322, 21.706], [9.88, 3.966, 16.222], [6.087, 2.08, 10.909], [8.496, 6.518, 20.122], [8.482, 2.28, 23.669], [4.984, 6.158, 22.196], [9.089, 6.208, 14.715], [3.235, 8.821, 23.29], [6.744, 7.574, 21.711], [3.237, 7.567, 21.707], [3.235, 10.292, 21.899], [4.978, 4.719, 23.727], [1.115, 6.292, 15.227], [2.715, 1.056, 17.911], [1.483, 7.525, 23.655], [4.935, 1.022, 20.128], [8.278, 5.404, 16.515], [5.932, 3.016, 16.691], [8.493, 7.53, 23.668], [6.732, 5.046, 21.914], [2.0, 8.433, 18.968], [8.481, 0.914, 22.191], [1.482, 6.153, 22.189], [4.525, 6.152, 16.18], [4.976, 2.276, 23.673], [8.735, 3.734, 19.724], [4.988, 7.526, 23.666], [8.483, 4.724, 23.724], [10.232, 5.04, 21.903], [5.004, 6.327, 20.086], [6.738, 8.823, 23.295], [10.229, 3.57, 23.295], [1.484, 9.967, 23.71], [6.411, 3.998, 13.082], [7.087, 4.298, 17.891], [4.638, 4.242, 15.932], [8.409, 9.588, 16.755], [2.083, 3.448, 15.743], [3.229, 10.018, 14.629], [2.543, 2.969, 13.841], [5.468, 7.292, 12.424], [1.184, 1.94, 16.72], [6.76, 8.203, 16.469], [9.082, 2.812, 14.738], [7.095, 7.177, 11.346], [6.515, 6.354, 15.684], [3.174, 6.885, 19.303], [0.96, 10.155, 16.618], [8.164, 0.918, 14.837], [7.094, 1.576, 17.981], [10.236, 6.112, 17.744]]}, "structure_after_r2SCAN": {"cell_angstrom": [10.5, 10.5, 29.0], "elements": "Si O Si O O O O O O Si O O O O Si Si O Si O Si O O O O Si O Si Si O O Si O O Si Si Si O O O Si O Si O O O Si Si Si Si O O O O O O O O O O O Si Si O O Si O O Si O O O O O O O Hf Hf O O Hf O O O Hf O O Hf O Hf O O Hf O Hf O O Hf Hf O O Hf O O Hf O O O O Hf Hf Hf O O O O O Hf O Hf O O O O O O O O Hf Hf O O O Hf Hf Hf O O O O O O Hf Hf O Hg O O O O Hg Hg O Sc Sc Sc Hg O Sc O O O O", "tags": "000101000011010100011110011110011111011001010010000110010001110111100011112121111121212121212111112212112121222211122122222112111221221212221222111111111111111111", "positions_angstrom": [[9.522, 5.212, 6.495], [1.116, 10.161, 7.705], [8.882, 2.516, 6.488], [2.308, 9.109, 11.542], [2.77, 6.05, 5.662], [8.37, 3.084, 12.695], [8.828, 3.955, 5.711], [6.67, 3.954, 9.061], [2.35, 8.626, 5.78], [1.227, 9.735, 6.116], [0.549, 7.156, 12.574], [10.644, 8.805, 14.406], [7.623, 1.512, 6.221], [4.333, 8.451, 9.964], [9.323, 7.994, 6.435], [3.362, 4.469, 9.235], [2.025, 3.406, 5.4], [4.542, 7.228, 8.946], [2.175, 1.933, 7.451], [3.472, 9.696, 10.562], [8.87, 1.437, 10.547], [0.942, 1.815, 9.709], [2.72, 2.293, 11.761], [5.944, 7.46, 8.127], [6.15, 8.318, 6.747], [3.019, 6.665, 11.903], [10.727, 7.18, 14.178], [9.98, 7.894, 9.568], [2.89, 0.18, 9.424], [8.635, 5.38, 7.862], [1.447, 2.0, 5.993], [7.082, 10.079, 10.594], [4.559, 10.514, 11.432], [6.073, 0.523, 11.472], [9.166, 2.859, 11.289], [1.53, 2.85, 10.839], [1.71, 0.561, 5.273], [4.238, 3.147, 9.492], [4.08, 7.091, 14.338], [3.375, 7.465, 6.231], [9.518, 6.581, 5.652], [6.779, 0.623, 14.587], [7.717, 8.217, 6.327], [4.306, 5.764, 9.586], [3.365, 7.484, 7.856], [2.111, 4.739, 6.376], [1.711, 7.57, 11.545], [8.258, 4.146, 8.838], [6.875, 0.624, 7.387], [3.033, 4.495, 7.672], [9.944, 7.774, 7.941], [5.851, 1.82, 15.159], [0.208, 3.033, 11.792], [5.924, 9.937, 6.839], [8.842, 2.826, 8.086], [9.667, 9.453, 10.029], [4.935, 7.755, 5.776], [0.576, 4.932, 6.875], [10.242, 9.147, 5.746], [0.98, 7.462, 10.074], [8.471, 0.015, 9.838], [5.754, 2.682, 9.463], [5.98, 1.523, 8.379], [8.863, 6.949, 10.225], [4.386, 6.594, 12.819], [8.897, 4.113, 10.31], [6.597, 0.479, 12.972], [1.67, 0.915, 8.603], [10.326, 1.927, 6.116], [8.086, 10.448, 8.232], [2.006, 4.246, 10.113], [4.764, 4.995, 12.868], [6.02, 9.768, 15.316], [10.464, 9.202, 18.761], [2.078, 4.69, 23.46], [1.504, 5.167, 16.555], [9.083, 6.135, 21.93], [1.518, 3.407, 18.001], [7.281, 9.173, 18.838], [10.855, 7.231, 19.247], [7.732, 3.871, 15.231], [1.998, 1.121, 19.789], [7.326, 2.299, 21.454], [10.764, 2.465, 19.308], [2.071, 2.246, 23.397], [10.642, 1.077, 17.598], [3.826, 3.542, 23.036], [0.473, 1.634, 14.858], [7.328, 3.549, 23.04], [3.207, 6.034, 17.284], [5.581, 9.94, 23.457], [4.081, 2.001, 19.298], [10.824, 7.542, 21.439], [1.761, 10.17, 18.319], [9.089, 1.184, 19.834], [8.177, 7.03, 17.539], [8.68, 10.397, 18.311], [10.254, 10.346, 15.436], [7.331, 10.269, 21.643], [9.083, 9.947, 23.454], [7.529, 2.846, 19.324], [3.831, 5.013, 21.645], [5.403, 7.633, 17.461], [7.256, 7.24, 19.275], [10.827, 10.268, 21.633], [5.454, 3.207, 18.56], [3.825, 2.292, 21.449], [1.987, 6.194, 19.814], [5.581, 0.884, 21.934], [10.83, 8.796, 23.023], [2.078, 0.88, 21.922], [10.819, 2.296, 21.443], [10.229, 4.146, 15.852], [6.14, 2.069, 10.922], [9.076, 6.532, 19.874], [9.079, 2.254, 23.406], [5.581, 6.131, 21.933], [9.316, 6.521, 14.606], [3.832, 8.794, 23.027], [7.341, 7.547, 21.448], [3.834, 7.54, 21.444], [3.832, 10.265, 21.636], [5.575, 4.692, 23.465], [1.388, 6.386, 14.977], [3.307, 1.123, 17.623], [2.08, 7.499, 23.392], [5.522, 0.939, 19.847], [8.65, 5.493, 16.292], [6.34, 3.196, 16.592], [9.09, 7.503, 23.405], [7.33, 5.02, 21.651], [2.607, 8.549, 18.773], [9.078, 0.888, 21.928], [2.08, 6.126, 21.926], [4.813, 6.277, 15.994], [5.573, 2.249, 23.41], [9.307, 3.694, 19.491], [5.586, 7.5, 23.403], [9.08, 4.697, 23.461], [10.829, 5.014, 21.64], [5.581, 6.265, 19.81], [7.336, 8.797, 23.033], [10.826, 3.543, 23.032], [2.081, 9.94, 23.447], [6.601, 4.208, 13.01], [7.579, 4.357, 17.779], [5.014, 4.372, 15.9], [8.772, 9.554, 16.5], [2.499, 3.622, 15.478], [3.869, 9.871, 15.523], [2.763, 3.138, 13.572], [5.596, 7.543, 12.312], [1.775, 2.065, 16.465], [7.076, 8.265, 16.441], [9.373, 2.857, 14.573], [7.209, 7.176, 11.246], [6.802, 6.522, 15.498], [3.757, 6.938, 19.071], [1.863, 10.138, 16.189], [8.407, 0.886, 14.758], [7.592, 1.605, 17.748], [10.601, 6.193, 17.552]]}, "run_times": ["melt and quench of 2 cells with the learned potential PET-MAD, 64 runs (162 atoms): 2,800 to 8,957 s each on 4 vCPUs (AMD EPYC, Intel Xeon).", "r²SCAN relaxation, 122 runs (162 atoms): 133 to 1,452 s each on 16 vCPUs (AMD EPYC, Intel Xeon).", "HSE06 single point, 2 runs (162 atoms): 422 to 810 s each on 16 vCPUs (AMD EPYC, Intel Xeon)."]}